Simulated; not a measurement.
{"formula": "HfTe3", "space_group": "P2_1/m", "property": "dilute substitutional solute", "of": {"solute": "Al"}, "method": {"name": "r²SCAN+rVV10 supercell, relaxed in a fixed cell and corrected for its strain", "program": "dft", "known_error": "In pure non-magnetic metals, plain r²SCAN missed 22 measured heats of solution by 0.13 eV on average and up to 0.5, 32 changes of volume by 0.6 Å³ and up to 3.8, with transition metals' the worst, and 18 bindings with a vacancy by 0.07 eV and up to 0.2, and all three heats at saturation were 0.3 to 0.7 eV too high; no compound was checked."}, "notes": ["One atom of Al took the place of one of Hf or Te in a supercell of 48 atoms that repeats every 11.0 Å, and the atoms were relaxed in the fixed cell. Each of four unlike sites was calculated.", "An element's sites are numbered in the order in which the structure lists them.", "The values leave out spin–orbit coupling."], "values": {"replaces": "Hf", "heat_of_solution_from_its_element_eV": 0.06, "chemical_potential_of_the_replaced_atom_for_that_heat_from_its_element_eV": -2.89, "heat_of_solution_at_saturation_eV": 1.34, "change_of_volume_Å3_per_solute_atom": 7.5}, "structure": {"cell": {"a": 5.891, "b": 3.918, "c": 10.19, "beta": 98.04}, "sites": [["Hf", "2e", 0.2103, 0.25, 0.3334], ["Te", "2e", 0.0718, 0.25, 0.8291], ["Te", "2e", 0.5927, 0.25, 0.8346], ["Te", "2e", 0.7367, 0.25, 0.4487]], "relaxed_in": "r²SCAN+rVV10", "starting_structure": "a calculated one from the Materials Project"}, "ground_state": {"method": "r²SCAN+rVV10", "program": "dft", "energy_above_hull_meV_per_atom": 13, "magnetic_order": "none"}, "notes_on_the_results": {"notes": ["Its heat of solution on Hf is 0.06 eV, counted from fcc Al (space group Fm-3m). That is for the growth of the host that favours the solute most, with a chemical potential, counted from the element at 0 K, of −2.89 eV for Hf, in equilibrium with solid HfTe₅ from the Materials Project and solid HfTe₂ from the Materials Project. The heat would be 0.67 eV on Te1, 0.70 eV on Te2 and 1.87 eV on Te3, in the growth that favours each. At saturation the heat on Hf is 1.34 eV, with chemical potentials, counted from the elements at 0 K, of −1.28 eV for Al and −2.89 eV for Hf, in equilibrium with solid HfTe₅ from the Materials Project, solid HfTe₂ from the Materials Project and solid Al₂Te₅ from the Materials Project. The higher the heat at saturation, the less dissolves.", "With the Al on Hf, relaxing moves the nearest atoms: 8 Te by between 0.19 Å inwards and 0.31 Å outwards. The Al ends 0.85 Å off the site, and as nearest neighbours has 5 Te at 2.63 to 2.77 Å. By the cell's stress and the host's bulk modulus, each atom of Al would swell the crystal by 7.5 Å³, or 26% of a mean atom's volume. This state has no moments, and no run started with one on the solute.", "On Te1 the Al would change the volume by +3.0 Å³, ends 1.37 Å off the site, and has 4 Te at 2.57 to 2.68 Å. On Te2 it would change the volume by +3.3 Å³, ends 1.43 Å off the site, and has 4 Te at 2.57 to 2.68 Å. On Te3 it would change the volume by +0.6 Å³, ends 0.77 Å off the site, and has 4 Te at 3.11 Å and 4 Hf at 3.16 to 3.59 Å.", "No site between the atoms was calculated. Each cell was relaxed again after the Al had been pushed 0.3 Å off its place, so that no symmetry could hold it. That gained no more than 0.02 eV. A lower form may still have been missed. Zero-point motion and the entropy of vibrations are left out."]}, "run_times": {"this_property": ["Choice of a supercell: 2 s on 16 vCPUs (AMD EPYC).", "r²SCAN+rVV10 single point (8 atoms, 720 k-points): 20 s on 16 vCPUs (AMD EPYC).", "r²SCAN+rVV10 single point, 6 runs: from 19 s (8 atoms, 720 k-points) to 3.7 min (48 atoms, 120 k-points) on 16 vCPUs (AMD EPYC), summing to 14 min.", "r²SCAN+rVV10 relaxation in a fixed cell, 12 runs (48 atoms, 16 k-points): from 56 s (4 steps) to 2.8 min (7 steps) on 16 vCPUs (AMD EPYC), summing to 21 min.", "Together these used 9.5 vCPU-hours.", "Its runs, timed or not, include those on the perfect crystal, but not any shared ones behind its elements' energies and its competing phases."]}}